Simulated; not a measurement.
{"formula": "BaAs", "space_group": "Immm", "property": "effective masses", "method": {"name": "r²SCAN+rVV10 without spin–orbit coupling or phonons, as the bare bands' conductivity masses, averaged over each edge's carriers at 300 K", "program": "The DFT code and BoltzTraP2 26.3.1"}, "notes": ["A carrier's mass is the harmonic mean over directions.", "The distance to the next band is the least at one k-point, among the states within 0.1 eV of the edge.", "Coordinates of k are in the reciprocal axes of the conventional cell."], "caution": "Some of these results are doubtful; see the notes after them.", "values": {"electron_mass_mₑ": 0.47, "electron_masses_by_direction_mₑ": {"along b": 0.32, "along c": 0.61, "along a": 0.62}, "electron_density_of_states_mass_mₑ": 0.75, "effective_density_of_conduction_states_at_300_K_per_cm3": 1.6e+19, "conduction_bottom_at": "near k = (0, 0.49, 0)", "distance_to_the_next_conduction_band_eV": 0.71, "hole_mass_mₑ": 0.54, "hole_masses_by_direction_mₑ": {"along a": 0.4, "along c": 0.55, "along b": 0.76}, "hole_density_of_states_mass_mₑ": 0.53, "effective_density_of_valence_states_at_300_K_per_cm3": 9.6e+18, "valence_top_at": "zone-boundary point k = (0, 0, 1)", "distance_to_the_next_valence_band_eV": 0.64}, "structure": {"cell": {"a": 4.859, "b": 7.247, "c": 8.543}, "sites": [["Ba", "4i", 0, 0, 0.2706], ["As", "4g", 0, 0.3293, 0]], "relaxed_in": "r²SCAN+rVV10", "starting_structure": "a calculated one from the Open Quantum Materials Database"}, "ground_state": {"method": "r²SCAN+rVV10", "program": "dft", "energy_above_hull_meV_per_atom": 48, "magnetic_order": "none"}, "notes_on_the_results": {"notes": ["The gap of these bands, 0.41 eV, is well under HSE06's with spin–orbit coupling, 0.74, so their edges may be other states than the real ones, or have other shapes.", "The remaining notes are on the crystal's structure and ground state.", "Another structure of this formula, one built by analogy with a form of SrAs, in space group P-62m, lies 47 meV per atom below the crystal.", "In r²SCAN+rVV10, a gap as narrow as this crystal's is often half the real one, or less."], "on_the_method": {"known_error": "These bands' gap is far from HSE06's, which our tests don't cover, and a light band's mass can then be off by a factor of two or more."}}, "run_times": {"this_property": ["r²SCAN+rVV10 single point with band energies, 3 runs (4 atoms, 192 k-points): from 7 s (bands at 1 k-point) to 9 s (bands at 71 k-points) on 4 vCPUs (AMD EPYC), summing to 24 s.", "r²SCAN+rVV10 single point with band energies, 4 runs (4 atoms, 192 k-points): from 6 s (bands at 284 k-points) to 8 s (bands at 320 k-points) on 16 vCPUs (AMD EPYC), summing to 29 s.", "BoltzTraP2, band interpolation and Boltzmann transport (4 atoms, 2 bands, 648 irreducible k-points): 22 s on 4 vCPUs (Intel Xeon).", "Together these used 11 vCPU-minutes."]}}